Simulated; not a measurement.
{"formula": "K2Y2NpS6", "space_group": "C2/m", "property": "effective masses", "method": {"name": "r²SCAN+rVV10 without spin–orbit coupling or phonons, as the bare bands' conductivity masses, averaged over each edge's carriers at 300 K", "program": "The DFT code and BoltzTraP2 26.3.1"}, "notes": ["A carrier's mass is the harmonic mean over directions.", "The distance to the next band is the least at one k-point, among the states within 0.1 eV of the edge.", "The moments are held in their order, which a real crystal may have lost at 300 K. Another order, even of nearly the same energy, can halve or double a heavy mass.", "Values are capped at 50 mₑ. A heavier mass is only rough, and the interpolation's noise can make it far too light.", "In reality an actinide's 5f bands are much changed by spin–orbit coupling and by correlation, which are left out, so the figures for any edge that is made of them are only a rough guide.", "The remaining notes are on the crystal's structure and ground state.", "A partly filled 5f shell has several states in r²SCAN, and a calculation can end in one that is up to 0.1 eV per atom above the lowest, with another gap and another ranking of the magnetic orders.", "The ground state's moments on neptunium are the spins alone, without the orbital moments that spin–orbit coupling brings. The real moments on neptunium, and their order, may be quite different, or they may vanish.", "r²SCAN puts the filled 5f levels of neptunium too high and the empty ones too low, so the real gap may be much wider than r²SCAN's.", "With spin–orbit coupling a gap in r²SCAN+rVV10 is usually too narrow, so it needn't be nearer the real one than the gap without.", "r²SCAN+rVV10 can choose the wrong magnetic order, or give one to a crystal that really has none."], "caution": "Some of these results are doubtful; see the notes after them.", "values": {"electron_mass_mₑ": 4.4, "electron_masses_by_direction_mₑ": {"along b": 2.0, "along a": 5.6, "normal to the ab plane": "over 50"}, "electron_density_of_states_mass_mₑ": 5.7, "effective_density_of_conduction_states_at_300_K_per_cm3": 3.4e+20, "distance_to_the_next_conduction_band_of_its_spin_eV": 0.0, "hole_mass_mₑ": 10, "hole_masses_by_direction_mₑ": {"along a": 3.8, "along b": 33, "normal to the ab plane": "over 50"}, "hole_density_of_states_mass_mₑ": 11, "effective_density_of_valence_states_at_300_K_per_cm3": 8.8e+20, "distance_to_the_next_valence_band_of_its_spin_eV": 0.0}, "structure": {"cell": {"a": 6.928, "b": 11.978, "c": 7.736, "beta": 107.57}, "sites": [["K", "4g", 0, 0.1689, 0], ["Y", "4h", 0, 0.3339, 0.5], ["Np", "2c", 0, 0, 0.5], ["S", "4i", 0.2597, 0, 0.301], ["S", "8j", 0.2304, 0.1652, 0.6989]], "relaxed_in": "r²SCAN+rVV10", "starting_structure": "a calculated one from the Alexandria database"}, "ground_state": {"method": "r²SCAN+rVV10", "program": "dft", "energy_above_hull_meV_per_atom": 15, "magnetic_order": "antiferromagnetic"}, "notes_on_the_results": {"notes": ["Electrons: 2.02 mₑ along b, 5.60 along a and 130 normal to the ab plane, with a harmonic mean of 4.40. Their density-of-states mass, with all bands and valleys, is 5.71 mₑ. At the edge's own wavevector, the next band of its spin lies 0.08 eV higher. Among the states within 0.1 eV of the edge, that vertical distance falls to zero.", "Holes: 3.81 mₑ along a, 32.9 along b and 240 normal to the ab plane, with a harmonic mean of 10.1. Their density-of-states mass, with all bands and valleys, is 10.7 mₑ. At the edge's own wavevector, the next band of its spin lies 0.06 eV lower. Among the states within 0.1 eV of the edge, that vertical distance falls to zero.", "The gap of these bands, 1.52 eV, is well under HSE06's, 3.05, so their edges may be other states than the real ones, or have other shapes.", "The magnetic cell is twice as large as the crystal's primitive cell. That folds the bands, so the next band can be the same one, brought from another wavevector."], "on_the_method": {"known_error": "We have no test on magnets or on bands as narrow as its electrons' and holes', whose masses depend strongly on the functional, and whose real carriers often hop as small polarons."}}, "run_times": {"this_property": ["r²SCAN+rVV10 single point with band energies, 6 runs (22 atoms, 80 k-points, spin-polarised): from 81 s (bands at 32 k-points) to 5.1 min (bands at 256 k-points) on 16 vCPUs, summing to 17 min.", "BoltzTraP2, band interpolation and Boltzmann transport (22 atoms, 14 bands, 470 irreducible k-points): 5 s on 4 vCPUs (Intel Xeon).", "Together these used 4.5 vCPU-hours."]}}